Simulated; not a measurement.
{"formula": "Mg2HgSe3", "space_group": "Cc", "property": "point defect", "of": {"defect": "Se on Hg's site"}, "method": {"name": "HSE06 supercell at one k-point, with the atoms held where r²SCAN+rVV10 left them after a search in PBEsol, and corrected for its size", "program": "VASP 6.6.1, with our DFT code for the band gap and the permittivities, and pydefect 0.10.1 for the correction"}, "notes": ["Charges from +4 to −2 were calculated, in a supercell of 48 atoms whose images lie 11.2 Å apart. There, at one mean-value k-point, away from Γ, VASP relaxed 25 defect structures with PBEsol, and then, with r²SCAN+rVV10, the best at each charge that the defect held. A relaxation stops, often at its first step in the second functional, once it is predicted to gain under 4 meV more in the first or 8 meV in the second, and that gain is counted. One that runs out of steps may have up to 50 meV left. The size correction (after Kumagai and Oba) uses a static permittivity of 9.6 to 10.8 by axis.", "Only the nearest neighbours are listed, so longer bonds may be left out.", "The remaining notes are on the crystal's structure and ground state.", "The gap in r²SCAN+rVV10 is typically 20 to 30% too narrow, by our tests."], "caution": "Some of these results are doubtful; see the notes after them.", "values": {"host_band_gap_eV": 2.2, "stable_charges": [2, 1, 0, -2], "further_charges_may_be_stable": true, "transition_levels": [{"charges": "+2/+1", "above_valence_band_eV": 0.39, "below_conduction_band_eV": 1.81}, {"charges": "+1/0", "above_valence_band_eV": 0.62, "below_conduction_band_eV": 1.57}, {"charges": "0/-2", "above_valence_band_eV": 1.87, "below_conduction_band_eV": 0.33}]}, "structure": {"cell": {"a": 7.337, "b": 12.709, "c": 7.361, "beta": 109.6}, "sites": [["Mg", "4a", 0, 0.0821, 0], ["Mg", "4a", 0.0043, 0.2491, 0.5003], ["Hg", "4a", 0.0036, 0.4137, -0.0001], ["Se", "4a", 0.3707, 0.0876, 0.116], ["Se", "4a", 0.3745, 0.2571, 0.6309], ["Se", "4a", 0.3896, 0.4161, 0.1309]], "relaxed_in": "r²SCAN+rVV10", "starting_structure": "a calculated one from the Alexandria database"}, "ground_state": {"method": "r²SCAN+rVV10", "program": "our DFT code", "energy_above_hull_meV_per_atom": 33, "magnetic_order": "none"}, "notes_on_the_results": {"notes": ["VASP then ran HSE06 on five of the defect's structures and on the perfect cell, with the atoms held. Those are the states that were stable in r²SCAN or might become so, and the hybrid hasn't tested any other charge. The valence-band top is the perfect cell's highest level, moved by r²SCAN's step from its k-point to the true top, and the gap of 2.2 eV is HSE06's by our DFT code. These values leave out spin–orbit coupling, which narrows the ground state's gap by 0.10 eV.", "As the Fermi level rises through the gap, the defect's charge goes from +2 to +1, then 0, then −2. (+2/+1) lies 0.39 eV above the valence-band top and 1.81 eV below the conduction-band bottom. (+1/0) lies 0.62 eV above the valence-band top and 1.57 eV below the conduction-band bottom. (0/−2) lies 1.87 eV above the valence-band top and 0.33 eV below the conduction-band bottom. It takes more than one electron at once, but there the charge −1 lies 0.07 eV higher, so near that a negative U isn't shown.", "Counting from the valence-band top, the study from r²SCAN+rVV10's energies, in the same gap, has (+2/+1) at 0.37 eV; (+1/0) at 0.67 eV; (0/−2) at 1.79 eV.", "At a charge of +2, it has 4 Se at 2.50 to 2.68 Å, where Hg had 4 Se at 2.67 Å. At a charge of +1, with one unpaired electron and 87% of the atoms' spin on two Se, it has 4 Se at 2.53 to 3.05 Å, where Hg had 4 Se at 2.67 Å, and lies 0.6 Å off the site. At a charge of 0, it has 3 Se at 2.56 to 2.62 Å, where Hg had 4 Se at 2.67 Å (of which 1 Se is now 3.42 Å away), and lies 1.0 Å off the site. At a charge of −2, it has 2 Se at 2.48 to 2.96 Å and 2 Mg at 2.64 to 2.71 Å, where Hg had 4 Se at 2.67 Å (of which 2 Se are now 3.67 Å away), and lies 1.7 Å off the site, and one Se atom has moved 1.1 Å away from the defect's site.", "The charge +1 is stable by only 0.11 eV, which is within this method's error, so it may not be stable at all."], "on_the_method": {"known_error": "This sort of defect wasn't checked systematically, but donors' levels deeper than 0.1 eV were 0.3 eV from measured ones on average, and anion vacancies' 0.5 eV."}}, "run_times": {"this_property": ["Our DFT code, r²SCAN single point, 2 runs (12 atoms): 9 s (3×3×3 k-mesh) and 46 s (5×5×5 k-mesh) on 4 vCPUs.", "Our DFT code, r²SCAN single point with band energies, 2 runs (12 atoms, 3×3×3 k-mesh): 12 s (bands at 13 k-points) and 52 s (bands at 78 k-points) on 4 vCPUs.", "Our DFT code, HSE06 single point with band energies (12 atoms, 3×3×3 k-mesh, bands at 2 k-points): 83 s on 16 vCPUs (AMD EPYC).", "Our DFT code, r²SCAN single point with band energies (12 atoms, 4×4×4 k-mesh, bands at 4 k-points): 14 s on 4 vCPUs (AMD EPYC 9R45).", "Our DFT code, r²SCAN DFPT Γ-point phonons, permittivity and Born charges with their ground state (12 atoms, 60 k-points, further k-points of its own for the field's response): 4.9 min on 4 vCPUs (AMD EPYC 9R45).", "pydefect, finite-size charge corrections, 28 runs: 1 to 3 s each on 4 vCPUs, summing to 61 s.", "Its runs, timed or not, include those on the perfect crystal, and the semilocal search for the defect's structures."]}}